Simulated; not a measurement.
{"formula": "PrEr3S6", "space_group": "P2_1/m", "property": "Bader charges", "method": {"name": "r²SCAN, with Bader's analysis of the density", "program": "our DFT code", "known_error": "In our tests on ten compounds of lanthanides with 4f in the core, our DFT code's charge on the lanthanide was 0.03 to 0.08 e higher than VASP's, and no other element's differed by more."}, "notes": ["Sites are numbered by element in the order of the structure's list, and are given only where an element's atoms differ by 0.05 e or more.", "A Bader charge is not an oxidation state: in a salt it's usually smaller, and in an alloy it also counts how the atoms share the space.", "Our own script averages the atoms' charges, and gives any maximum of the density on a bond between two like atoms of a non-metal or metalloid to those atoms.", "The remaining notes are on the crystal's structure and ground state.", "Pr and Er are calculated as trivalent, with their 4f electrons held in the core, so those moments and levels are left out. Their PAW files are pslibrary's, regenerated with an added f projector that was set by agreement with VASP.", "The gap in r²SCAN is typically 20 to 30% too narrow, by our tests."], "values": {"mean_charges_e": {"Pr": 1.97, "Er": 1.98, "S": -1.32}, "charges_of_unlike_sites_e": {"S1": -1.32, "S2": -1.34, "S3": -1.3, "S4": -1.34, "S5": -1.29, "S6": -1.35}, "mean_basin_volumes_Å3": {"Pr": 19.3, "Er": 14.9, "S": 28.2}}, "structure": {"cell": {"a": 11.01, "b": 3.964, "c": 11.282, "beta": 108.86}, "sites": [["Pr", "2e", 0.0501, 0.25, 0.1959], ["Er", "2e", 0.1616, 0.25, 0.5874], ["Er", "2e", 0.4428, 0.25, 0.3331], ["Er", "2e", 0.6795, 0.25, 0.0017], ["S", "2e", 0.1202, 0.25, 0.9637], ["S", "2e", 0.3938, 0.25, 0.5575], ["S", "2e", 0.4778, 0.25, 0.1115], ["S", "2e", 0.7321, 0.25, 0.7711], ["S", "2e", 0.8017, 0.25, 0.2514], ["S", "2e", 0.9181, 0.25, 0.5922]], "relaxed_in": "r²SCAN", "starting_structure": "a calculated one from the Materials Project"}, "ground_state": {"method": "r²SCAN", "program": "our DFT code", "energy_above_hull_meV_per_atom": 0, "magnetic_order_without_4f_moments": "none"}, "run_times": {"this_property": ["Our DFT code, r²SCAN single point with Bader charges (20 atoms, 90 k-points): 17 s on 16 vCPUs (AMD EPYC)."]}}